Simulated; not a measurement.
{"formula": "La4SbN2", "space_group": "Cmcm", "property": "magnetic ground state among collinear orders", "method": {"name": "r²SCAN", "program": "dft", "known_error": "On metals with no moment on V to Ni or in an f shell in our tests, it told rightly whether a magnet has a net moment or is an antiferromagnet in 4 of 7, gave moments to 7 of 18 that have no magnetic order, and made weak magnets' moments several times too large. Its competing phases and elements may have used any of our builds. Put on one zero, their energies agreed within 0.13 meV per atom in nine of ten, but about one magnetic run in fifty ended in another state."}, "notes": ["The moments are spins alone, and a site's is that within a sphere whose radius is about 0.4 of its atom's shortest bond.", "A label such as La2 counts that element's sites, in the structure's order.", "The values leave out spin–orbit coupling."], "caution": "Some of these results are doubtful; see the notes after them.", "structure": {"cell": {"a": 4.061, "b": 12.801, "c": 13.232}, "sites": [["La", "4a", 0, 0, 0], ["La", "4c", 0, 0.4142, 0.25], ["La", "8f", 0, 0.2641, 0.6015], ["Sb", "4c", 0, 0.1054, 0.25], ["N", "8f", 0, 0.3612, 0.0588]], "relaxed_in": "r²SCAN", "starting_structure": "a calculated one from the Alexandria database"}, "values": {"magnetic_order": "antiferromagnetic", "kind_of_order_is_decided_in_this_method": true, "net_moment_μB_per_formula_unit": 0.0, "site_moments_μB": {"La2": [0.01, -0.01], "La3": [0.04, -0.04], "N": [0.01, -0.01]}, "list_of_orders": [{"order": "the ground state's order (spins opposed in half of the La3–La3 pairs at 3.40 Å, none at 6.64 Å and half at 6.68 Å)", "energy_meV_per_magnetic_atom": -34}, {"order": "spins opposed in half of the La3–La3 pairs at 3.40 Å, half at 6.64 Å and half at 6.68 Å", "energy_meV_per_magnetic_atom": -32}, {"order": "spins opposed in half of the La3–La3 pairs at 3.40 Å, half of the La1–La3 pairs at 3.89 Å, all at 5.46 Å, all of the La3–La3 pairs at 6.64 Å and half at 6.68 Å", "energy_meV_per_magnetic_atom": -31}, {"order": "parallel spins", "energy_meV_per_magnetic_atom": 0}, {"order": "spins opposed in all of the La3–La3 pairs at 3.40 Å, none of the La1–La3 pairs at 3.89 Å, all of the La2–La3 pairs at 5.06 Å, all of the La1–La3 pairs at 5.46 Å, none of the La3–La3 pairs at 6.64 Å, all at 6.68 Å, all of the La2–La2 pairs at 6.72 Å and none at 6.96 Å", "energy_meV_per_magnetic_atom": 1.7}]}, "ground_state": {"method": "r²SCAN", "program": "dft", "energy_above_hull_meV_per_atom": 85}, "notes_on_the_results": {"notes": ["By their coarse meshes of k-points, the list's energies can be several meV off.", "Spins are opposed in half of the La3–La3 pairs at 3.39 Å and in none at 3.93 Å. Each spin is spread over several atoms or lies between them. The spin density's absolute value adds up to 0.81 μB per formula unit, and the moments within atomic spheres, without their signs, to 0.09. The state that counts as parallel spins has a net moment of 0.92 μB per formula unit. DFT often gives a metal weak moments that the real one lacks, so this one's may not be real.", "This is the lowest state found from 20 collinear starts. The list's distances and energies, per magnetic atom, are from rougher runs with fewer k-points, on the structure relaxed from parallel spins. With the two compared states relaxed and with the full k-points, this state lies 35 meV per magnetic atom below parallel spins. Most of the moment lies outside the spheres of the atoms that count as magnetic, so these energies aren't couplings between those atoms' spins. The list leaves out the starts that lost their opposed spins, or that were compared only on other k-points, and some higher states. The atoms that count as magnetic here are half of the La.", "Another opposed order of its spins, which wasn't relaxed, may lie as low, and would have somewhat different moments and bands."]}}